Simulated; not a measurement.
{"formula": "FeInNpO6", "space_group": "P4_2nm", "property": "orbital make-up of the electronic states", "method": {"name": "r²SCAN+U (U = 2.5 eV on Fe and 1 eV on Np), with Löwdin's projections of the states", "program": "dft", "known_error": "We haven't tested it with a U on an f shell, and without a U another choice of orbitals often changes a share by 10 to 60% of itself, and typically moves a centre by 0.1 eV, or by 0.3 for an early metal's d and 0.7 for a metal's p."}, "notes": ["The DFT code projects the states on free atoms' orbitals, made orthogonal by Löwdin's method, and our own script averages over energy, so counts and shares are approximate.", "A shell's centre is the mean energy of the middle 80% of its filled states, over all its element's atoms, and its marks are the means around their 10% and 90% points. Its count includes its share of the bonds, so a formally empty shell has one too.", "What a shell has below the lowest energy that is counted, as in the 2s bands of N, O and F, is left out, so its count can be short.", "Energies are from the valence-band top, and states are counted down to −12 eV, or −17 for In 5s. A shell may have gaps between its marks, so its centre is a mean and needn't be a level. Weight in a distant band can pull a mark far out, and the centre too.", "The U lowers the filled states of the shell that it acts on and raises the empty ones, so these figures depend on its size.", "In reality the 5f states of Np are much changed by spin–orbit coupling and by correlation, which are left out, so their figures are only a rough guide.", "The shares of the highest filled and the lowest empty state are means over any states that are degenerate with them. Those within 0.3 eV can differ, since a flatter band nearby can outweigh that state.", "The rest of the states lies in shells that aren't named, such as most elements' outer s, or in no orbital, as between the atoms. Most metals' empty p shells aren't projected on, so their neighbours' counts and shares take in part of that weight.", "The d shell of Np is wide enough to take in part of the neighbours' states, so its weight in the filled states can be too high.", "These states are calculated without spin–orbit coupling, which would split In 5p.", "The remaining notes are on the crystal's structure and ground state.", "The ground state's moments on neptunium are the spins alone, without the orbital moments that spin–orbit coupling brings. The real moments on neptunium, and their order, may be quite different, or they may vanish.", "In our tests on oxides, the gap in r²SCAN with a U missed measured ones by 0.5 eV on average, and was about as often too wide as too narrow.", "r²SCAN+U can choose the wrong magnetic order, or give one to a crystal that really has none."], "caution": "The crystal's structure or ground state is in some doubt; see the notes after the results.", "values": {"filled_shells": {"Fe 3d": {"electrons_per_atom": 5.6, "centre_eV": -5.93, "lower_mark_eV": -6.9, "upper_mark_eV": -2.1}, "In 5s": {"electrons_per_atom": 0.5, "centre_eV": -5.56, "lower_mark_eV": -11.1, "upper_mark_eV": -3.5}, "In 5p": {"electrons_per_atom": 0.7, "centre_eV": -3.66, "lower_mark_eV": -5.2, "upper_mark_eV": -1.6}, "Np 6d": {"electrons_per_atom": 1.6, "centre_eV": -3.72, "lower_mark_eV": -5.7, "upper_mark_eV": -2.0}, "Np 5f": {"electrons_per_atom": 3.5, "centre_eV": -1.75, "lower_mark_eV": -3.7, "upper_mark_eV": -0.7}, "O 2p": {"electrons_per_atom": 4.7, "centre_eV": -2.55, "lower_mark_eV": -4.9, "upper_mark_eV": -0.8}}, "shares_within_0.3_eV_of_the_valence_band_top_percent": {"O 2p": 77, "Fe 3d": 10, "Np 5f": 7, "the rest": 5}, "shares_within_0.3_eV_of_the_conduction_band_bottom_percent": {"Np 5f": 68, "Fe 3d": 23, "O 2p": 5, "In 5s": 1, "the rest": 2}, "shares_of_the_highest_filled_state_percent": {"O 2p": 72, "Np 5f": 10, "Fe 3d": 10, "the rest": 8}, "shares_of_the_lowest_empty_state_percent": {"Np 5f": 92, "In 5s": 5, "O 2p": 1, "the rest": 1}, "other_spins_edge_below_the_valence_band_top_eV": 0.33, "other_spins_edge_above_the_conduction_band_bottom_eV": 0.21, "top_and_bottom_have_opposite_spins": false}, "structure": {"cell": {"a": 4.841, "c": 9.62}, "sites": [["Fe", "2a", 0, 0, 0], ["In", "2a", 0, 0, 0.3318], ["Np", "2a", 0, 0, 0.6653], ["O", "4c", 0.187, 0.187, 0.8348], ["O", "4c", 0.1968, 0.1968, 0.1572], ["O", "4c", 0.2039, 0.2039, 0.5065]], "relaxed_in": "r²SCAN+U (U = 2.5 eV on Fe and 1 eV on Np)", "starting_structure": "a calculated one from the Alexandria database"}, "ground_state": {"method": "r²SCAN+U", "program": "dft", "energy_above_hull_meV_per_atom": 17, "magnetic_order": "ferromagnetic"}, "notes_on_the_results": {"notes": ["The remaining notes are on the crystal's structure and ground state.", "The electrons with a U may settle in several states, and this is the lowest that a search found in this cell."]}, "run_times": {"this_property": ["r²SCAN+U single point with density of states (18 atoms, 75 k-points, 864-point k-mesh for the density of states, spin-polarised): 83 s on 16 vCPUs (Intel Xeon)."]}}